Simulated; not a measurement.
{"series": "Ions by the loss of Br from SbOₙBr, in the gas", "what_changes": "the number of O ligands, n", "about": "These values are gathered from the members' own records, and the series may have further members that aren't given here. A pair of members is compared in the methods that have both. The methods disagree on it if two put it in opposite orders, each by more than any stated margin, and it's otherwise too close to tell if one is within that margin. Signs are counted likewise. A percentage is null where the mean size is within the margin. Agreement between methods doesn't show that they're right.", "quantities": [{"quantity": "the threshold at 0 K of dissociative attachment, with the electron on what is lost, in eV", "methods_and_checks": ["A threshold is the least energy that an electron has to bring for the parts at rest, with no barrier or resonance calculated, and a negative one means that the step gives out energy. Single points in PySCF, in a triple-zeta basis with diffuse functions (quadruple zeta for CCSD(T)), on ωB97X-D3(BJ) structures, with a shared spin–orbit shift and, unless the value is vertical, zero-point energy. A member may never have been made. Each ion has the lowest form that any start reached. Other isomers weren't searched for, and may lie lower. Thresholds of attachment aren't checked against measurements."], "members": [{"member": "e⁻ + SbBr → Sb + Br⁻", "ωB97M-V": -0.65, "PBE0-D3(BJ)": -0.55, "r²SCAN-D4": -0.57, "B2GP-PLYP-D3(BJ)": -0.62, "CCSD(T)": -0.79}, {"member": "e⁻ + SbOBr → SbO + Br⁻", "ωB97M-V": -0.47, "PBE0-D3(BJ)": -0.34, "r²SCAN-D4": -0.35, "B2GP-PLYP-D3(BJ)": -0.41, "CCSD(T)": -0.45}, {"member": "e⁻ + SbO2Br → SbO2 + Br⁻", "ωB97M-V": -1.4, "PBE0-D3(BJ)": -1.24, "r²SCAN-D4": -1.23, "B2GP-PLYP-D3(BJ)": -1.09, "CCSD(T)": -1.1}], "agreement": {"margin": 0.05, "all methods": {"on_each_member's_sign": {"agree": 3, "disagree": 0}, "on_each_pair's_order": {"agree": 3, "disagree": 0}}, "PBE0-D3(BJ) against ωB97M-V": {"on_each_member's_sign": {"agree": 3, "disagree": 0}, "on_each_pair's_order": {"agree": 3, "disagree": 0}, "mean_difference": 0.13, "mean_absolute_difference_as_percent_of_the_mean_size": 15.5, "mean_absolute_difference_in_changes_between_members_as_percent_of_their_mean_size": 6.5}, "r²SCAN-D4 against ωB97M-V": {"on_each_member's_sign": {"agree": 3, "disagree": 0}, "on_each_pair's_order": {"agree": 3, "disagree": 0}, "mean_difference": 0.123, "mean_absolute_difference_as_percent_of_the_mean_size": 14.7, "mean_absolute_difference_in_changes_between_members_as_percent_of_their_mean_size": 9.7}, "B2GP-PLYP-D3(BJ) against ωB97M-V": {"on_each_member's_sign": {"agree": 3, "disagree": 0}, "on_each_pair's_order": {"agree": 3, "disagree": 0}, "mean_difference": 0.133, "mean_absolute_difference_as_percent_of_the_mean_size": 15.9, "mean_absolute_difference_in_changes_between_members_as_percent_of_their_mean_size": 30.1}, "CCSD(T) against ωB97M-V": {"on_each_member's_sign": {"agree": 3, "disagree": 0}, "on_each_pair's_order": {"agree": 3, "disagree": 0}, "mean_difference": 0.06, "mean_absolute_difference_as_percent_of_the_mean_size": 18.3, "mean_absolute_difference_in_changes_between_members_as_percent_of_their_mean_size": 47.3}}}, {"quantity": "the threshold at 0 K of dissociative ionisation, in eV", "methods_and_checks": ["A threshold is the least energy that an electron has to bring for the parts at rest, with no barrier or resonance calculated, and a negative one means that the step gives out energy. Single points in PySCF, in a triple-zeta basis with diffuse functions (quadruple zeta for CCSD(T)), on ωB97X-D3(BJ) structures, with a shared spin–orbit shift and, unless the value is vertical, zero-point energy. A member may never have been made. Each ion has the lowest form that any start reached. Other isomers weren't searched for, and may lie lower. The check that follows covers only the members that are marked as within it. On 16 measured thresholds of dissociative ionisation (of halomethanes, three hydrides and three carbonyls), ωB97M-V is off by a mean of 0.25 eV (2.1%), which passes the limit of 3% that was set beforehand, as do its trends."], "members": [{"member": "e⁻ + SbBr → Sb⁺ + Br + 2 e⁻", "note": "One determinant may give only part of the spin–orbit lowering of the free Sb⁺, so thresholds that produce it may be too high.", "ωB97M-V": 11.16, "PBE0-D3(BJ)": 11.45, "r²SCAN-D4": 11.63, "B2GP-PLYP-D3(BJ)": 11.22, "CCSD(T)": 11.18}, {"member": "e⁻ + SbOBr → SbO⁺ + Br + 2 e⁻", "ωB97M-V": 10.89, "PBE0-D3(BJ)": 11.11, "r²SCAN-D4": 11.19, "B2GP-PLYP-D3(BJ)": 10.8, "CCSD(T)": 10.79}, {"member": "e⁻ + SbO2Br → SbO2⁺ + Br + 2 e⁻", "note": "ωB97M-V is 0.51 eV from CCSD(T) for this value, so the main value is unsure. The singlet of SbO2⁺ lies too close to its triplet to be sure of its spin.", "ωB97M-V": 11.87, "PBE0-D3(BJ)": 12.0, "r²SCAN-D4": 12.13, "B2GP-PLYP-D3(BJ)": 12.39, "CCSD(T)": 12.39}], "agreement": {"margin": 0.05, "all methods": {"on_each_member's_sign": {"agree": 3, "disagree": 0}, "on_each_pair's_order": {"agree": 3, "disagree": 0}}, "PBE0-D3(BJ) against ωB97M-V": {"on_each_member's_sign": {"agree": 3, "disagree": 0}, "on_each_pair's_order": {"agree": 3, "disagree": 0}, "mean_difference": 0.213, "mean_absolute_difference_as_percent_of_the_mean_size": 1.9, "mean_absolute_difference_in_changes_between_members_as_percent_of_their_mean_size": 16.3}, "r²SCAN-D4 against ωB97M-V": {"on_each_member's_sign": {"agree": 3, "disagree": 0}, "on_each_pair's_order": {"agree": 3, "disagree": 0}, "mean_difference": 0.343, "mean_absolute_difference_as_percent_of_the_mean_size": 3.0, "mean_absolute_difference_in_changes_between_members_as_percent_of_their_mean_size": 21.4}, "B2GP-PLYP-D3(BJ) against ωB97M-V": {"on_each_member's_sign": {"agree": 3, "disagree": 0}, "on_each_pair's_order": {"agree": 3, "disagree": 0}, "mean_difference": 0.163, "mean_absolute_difference_as_percent_of_the_mean_size": 2.0, "mean_absolute_difference_in_changes_between_members_as_percent_of_their_mean_size": 62.2}, "CCSD(T) against ωB97M-V": {"on_each_member's_sign": {"agree": 3, "disagree": 0}, "on_each_pair's_order": {"agree": 3, "disagree": 0}, "mean_difference": 0.147, "mean_absolute_difference_as_percent_of_the_mean_size": 1.9, "mean_absolute_difference_in_changes_between_members_as_percent_of_their_mean_size": 63.3}}}, {"quantity": "the threshold at 0 K of dissociative attachment, with the electron on what remains, in eV", "methods_and_checks": ["A threshold is the least energy that an electron has to bring for the parts at rest, with no barrier or resonance calculated, and a negative one means that the step gives out energy. Single points in PySCF, in a triple-zeta basis with diffuse functions (quadruple zeta for CCSD(T)), on ωB97X-D3(BJ) structures, with a shared spin–orbit shift and, unless the value is vertical, zero-point energy. A member may never have been made. Each ion has the lowest form that any start reached. Other isomers weren't searched for, and may lie lower. Thresholds of attachment aren't checked against measurements."], "members": [{"member": "e⁻ + SbBr → Sb⁻ + Br", "ωB97M-V": 1.51, "PBE0-D3(BJ)": 1.66, "r²SCAN-D4": 1.68, "B2GP-PLYP-D3(BJ)": 1.64, "CCSD(T)": 1.49}, {"member": "e⁻ + SbOBr → SbO⁻ + Br", "ωB97M-V": 1.23, "PBE0-D3(BJ)": 1.31, "r²SCAN-D4": 1.33, "B2GP-PLYP-D3(BJ)": 1.41, "CCSD(T)": 1.35}, {"member": "e⁻ + SbO2Br → SbO2⁻ + Br", "ωB97M-V": -1.63, "PBE0-D3(BJ)": -1.34, "r²SCAN-D4": -1.28, "B2GP-PLYP-D3(BJ)": -1.49, "CCSD(T)": -1.48}], "agreement": {"margin": 0.05, "all methods": {"on_each_member's_sign": {"agree": 3, "disagree": 0}, "on_each_pair's_order": {"agree": 3, "disagree": 0}}, "PBE0-D3(BJ) against ωB97M-V": {"on_each_member's_sign": {"agree": 3, "disagree": 0}, "on_each_pair's_order": {"agree": 3, "disagree": 0}, "mean_difference": 0.173, "mean_absolute_difference_as_percent_of_the_mean_size": 11.9, "mean_absolute_difference_in_changes_between_members_as_percent_of_their_mean_size": 6.7}, "r²SCAN-D4 against ωB97M-V": {"on_each_member's_sign": {"agree": 3, "disagree": 0}, "on_each_pair's_order": {"agree": 3, "disagree": 0}, "mean_difference": 0.207, "mean_absolute_difference_as_percent_of_the_mean_size": 14.2, "mean_absolute_difference_in_changes_between_members_as_percent_of_their_mean_size": 8.0}, "B2GP-PLYP-D3(BJ) against ωB97M-V": {"on_each_member's_sign": {"agree": 3, "disagree": 0}, "on_each_pair's_order": {"agree": 3, "disagree": 0}, "mean_difference": 0.15, "mean_absolute_difference_as_percent_of_the_mean_size": 10.3, "mean_absolute_difference_in_changes_between_members_as_percent_of_their_mean_size": 1.6}, "CCSD(T) against ωB97M-V": {"on_each_member's_sign": {"agree": 3, "disagree": 0}, "on_each_pair's_order": {"agree": 3, "disagree": 0}, "mean_difference": 0.0833, "mean_absolute_difference_as_percent_of_the_mean_size": 6.6, "mean_absolute_difference_in_changes_between_members_as_percent_of_their_mean_size": 5.4}}}]}